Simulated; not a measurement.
{"formula": "TlPt2Se3", "space_group": "P-3m1", "property": "Seebeck coefficient against doping and temperature", "of": {"carriers": "holes"}, "method": {"name": "Boltzmann equation at a constant relaxation time, on HSE06's bands with spin–orbit coupling, as our own script fitted them to its levels and r²SCAN's", "program": "The DFT code and BoltzTraP2 26.3.1", "known_error": "In our tests on 16 doped crystals with gaps under 1 eV in r²SCAN, it missed 66 measured coefficients by 20 μV/K in the median, and nine in ten by under 70."}, "notes": ["BoltzTraP2 interpolated the bands from 429 k-points that symmetry leaves distinct, and misses further points near the edges by about 2 meV.", "Each mass is that of one parabolic band with as many holes and the same conductivity or Seebeck coefficient. Those are of the holes alone, and count the undoped crystal's own among them.", "The values without an axis are for grains of all orientations side by side.", "While one sign of carrier conducts, the coefficient depends on how the relaxation time changes with energy, and not on its length. The second set of values has scattering in proportion to the density of states, which in doped crystals missed measurements by more, nearly always falling short, and sometimes had the wrong sign.", "Doping only moves the Fermi level in the static crystal's bands, which is crude at 10²¹ per cm³. Phonon drag and polarons are left out, and whether the crystal can be so doped or so heated isn't calculated."], "caution": "Some of these results are doubtful; see the notes after them.", "values": {"net_doping_per_cm3": [1e+18, 1e+19, 1e+20, 1e+21], "seebeck_coefficient_microvolt_per_K": {"300 K": [431, 243, 123, 39], "600 K": [577, 383, 212, 75], "900 K": [425, 451, 266, 99]}, "seebeck_coefficient_with_scattering_by_density_of_states_microvolt_per_K": {"300 K": [358, 169, 26, 9], "600 K": [462, 268, 98, 20], "900 K": [450, 340, 158, 34]}, "seebeck_coefficient_by_axis_microvolt_per_K": {"a": {"300 K": [444, 258, 145, 45], "600 K": [605, 410, 234, 83], "900 K": [379, 471, 284, 108]}, "c": {"300 K": [424, 235, 109, 34], "600 K": [560, 366, 195, 67], "900 K": [463, 435, 251, 90]}}, "conductivity_over_relaxation_time_1e18_per_ohm_m_s": {"300 K": [0.098, 0.96, 8.5, 61], "600 K": [0.083, 0.82, 7.6, 56], "900 K": [0.099, 0.68, 6.5, 49]}, "conductivity_over_relaxation_time_by_axis_1e18_per_ohm_m_s": {"a": {"300 K": [0.047, 0.47, 4.9, 46], "600 K": [0.048, 0.48, 4.8, 42], "900 K": [0.068, 0.45, 4.4, 37]}, "c": {"300 K": [0.2, 1.9, 16, 91], "600 K": [0.15, 1.5, 13, 83], "900 K": [0.16, 1.2, 11, 72]}}, "undoped_seebeck_coefficient_microvolt_per_K": {"600 K": 29, "900 K": 32}, "undoped_seebeck_coefficient_with_scattering_by_density_of_states_microvolt_per_K": {"600 K": 492, "900 K": 302}, "undoped_seebeck_coefficient_by_axis_microvolt_per_K": {"a": {"600 K": -172, "900 K": -74}, "c": {"600 K": 217, "900 K": 142}}, "undoped_conductivity_over_relaxation_time_1e18_per_ohm_m_s": {"600 K": 0.0019, "900 K": 0.07}, "undoped_conductivity_over_relaxation_time_by_axis_1e18_per_ohm_m_s": {"a": {"600 K": 0.0013, "900 K": 0.053}, "c": {"600 K": 0.0029, "900 K": 0.1}}, "undoped_carriers_of_each_sign_per_cm3": {"600 K": 1.2e+16, "900 K": 5.5e+17}, "fermi_level_below_the_valence_band_top_eV": {"300 K": [-0.06, 0.0, 0.11, 0.29], "600 K": [-0.2, -0.07, 0.06, 0.28], "900 K": [-0.35, -0.19, 0.0, 0.25]}, "conductivity_mass_in_electron_masses": {"300 K": [0.29, 0.29, 0.33, 0.46], "600 K": [0.34, 0.34, 0.37, 0.51], "900 K": [0.41, 0.42, 0.43, 0.58]}, "seebeck_mass_in_electron_masses": {"300 K": [0.61, 0.64, 1.0, 1.3], "600 K": [0.96, 0.98, 1.1, 1.3], "900 K": [1.1, 1.1, 1.2, 1.2]}, "highest_power_factor_over_relaxation_time_1e10_W_per_m_K2_s": {"300 K": 18, "600 K": 44, "900 K": 62}, "doping_at_that_power_factor_per_cm3": {"300 K": 3e+20, "600 K": 3e+20, "900 K": 4e+20}, "seebeck_coefficient_at_that_power_factor_microvolt_per_K": {"300 K": 89, "600 K": 137, "900 K": 164}, "with_a_coefficient_of_at_least_100_microvolt_per_K": {"highest_power_factor_over_relaxation_time_1e10_W_per_m_K2_s": {"300 K": 17}, "doping_at_that_power_factor_per_cm3": {"300 K": 2e+20}, "seebeck_coefficient_at_that_power_factor_microvolt_per_K": {"300 K": 101}}, "gap_of_these_bands_eV": 0.92}, "structure": {"cell": {"a": 7.465, "c": 6.019}, "sites": [["Tl", "2d", "1/3", "2/3", 0.3448], ["Pt", "1a", 0, 0, 0], ["Pt", "3e", 0.5, 0, 0], ["Se", "6i", 0.1695, 0.8305, 0.7916]], "relaxed_in": "r²SCAN", "starting_structure": "a calculated one from the Materials Project"}, "ground_state": {"method": "r²SCAN", "program": "dft", "energy_above_hull_meV_per_atom": 0, "magnetic_order": "none"}, "notes_on_the_results": {"notes": ["The bands are r²SCAN's, corrected by a fit to HSE06's own levels at 48 k-points. Near the edges the fit misses a point that is left out of it by about 9 meV, on average.", "The bands have a gap of 0.92 eV, against a gap of 0.67 eV in r²SCAN with spin–orbit coupling. HSE06 was made self-consistent on a thin k-mesh, which can widen a narrow gap by about 0.05 eV.", "Within 0.3 eV of their top, the valence bands have maxima at a point near k = (0, 0, 0.3) (2 valleys) and at M (3 valleys, 0.12 eV lower). Here k is in the reciprocal axes of the conventional cell. Valleys with a barrier of under 15 meV between them count as one.", "The undoped crystal's own electrons and holes change the coefficient by 10 μV/K or more up to 10¹⁸ per cm³ at 900 K, and the second set's often at heavier doping and lower temperature too. Those values hang on the gap, and on giving electrons and holes the same relaxation time.", "The undoped values hang on the gap, and the coefficient above all on the assumption that electrons and holes have the same relaxation time. At 600 K they hold only for a perfect crystal, since a real one's defects can outnumber so few carriers. At 300 K the gap is too wide for the sums to give them.", "The highest power factor is sought among the dopings of 10¹⁷ to 10²¹ per cm³ that give the coefficient the carriers' own sign, and leave the Fermi level within 0.5 eV of the gap. At 300 K its coefficient is under 100 μV/K in size, so the carriers' own conduction of heat would leave a poor thermoelectric.", "The remaining notes are on the crystal's structure and ground state.", "Without spin–orbit coupling, a narrow gap in r²SCAN of a compound of Sb, Te, Hg or Tl can be too wide as well as too narrow."]}, "run_times": {"this_property": ["r²SCAN+SOC single point with band energies, 11 runs (12 atoms, 80 k-points): from 11 s (bands at 2 k-points) to 61 s (bands at 77 k-points) on 16 vCPUs, summing to 6.1 min.", "Gaussian-process model of a hybrid's correction to the bands, 4 runs: 1 to 2 s each on 4 vCPUs (Intel Xeon), summing to 6 s.", "HSE06+SOC single point with band energies, 6 runs (12 atoms, 18 k-points, light settings): from 59 s to 3.9 min (both of those: bands at 6 k-points) on 32 vCPUs, summing to 15 min.", "BoltzTraP2, band interpolation and Boltzmann transport (12 atoms, 9 bands, 429 irreducible k-points): 13 s on 4 vCPUs (Intel Xeon).", "BoltzTraP2, band interpolation and search for valleys (12 atoms, 9 bands, 429 irreducible k-points): 9 s on 4 vCPUs (Intel Xeon).", "Together these used 9.8 vCPU-hours."]}}